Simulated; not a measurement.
{"formula": "K2TlFeF6", "space_group": "P2_1/c", "property": "electric field gradients and quadrupole couplings", "method": {"name": "r²SCAN+U (U = 2.5 eV on Fe)", "program": "dft", "known_error": "In our tests on 74 crystals, none a known magnet or with a U, 83 quadrupole couplings lay typically 10% from the measured ones, but small ones can be far off, and in four salts with nearly degenerate d orbitals Fe's Mössbauer splittings were mostly 1.6 to 3 times too large."}, "notes": ["The gradients are for atoms at rest. Vzz is the tensor's principal value of largest size. A coupling is the size of eQVzz/h, for the isotope's tabulated quadrupole moment Q (Stone, IAEA, INDC(NDS)-0833, 2021). A site's number counts its element's sites in the structure's order.", "Spin–orbit coupling is left out, which can move the gradients at and beside Tl. In our tests it moved some heavy elements' by next to nothing, and Bi's in Bi₂Se₃ by over half.", "We haven't compared a gradient at Tl with measurement, so the known error doesn't cover it.", "The gradients are those of the magnetic state, whose order, uneven filling of the orbitals or slight distortion can give a site a gradient or an asymmetry that the structure's symmetry forbids. Where it makes a site's atoms differ, the largest is given. An NQR line leaves out the hyperfine field of that order, which would split it.", "The remaining notes are on the crystal's structure and ground state.", "In our tests on five chlorides and bromides, the gap in r²SCAN with a U was up to 1.5 eV too narrow. We have tested no fluoride, whose gap may be several eV too narrow.", "r²SCAN+U can choose the wrong magnetic order, or give one to a crystal that really has none."], "caution": "Some of these results are doubtful; see the notes after them.", "values": {"sites": {"K": {"Vzz_1e21_V_per_m2": -1.4, "asymmetry": 0.95, "Vzz_axis": "at 77° to its shortest bond (to F)", "isotope": "39K", "quadrupole_coupling_size_MHz": 2.04, "highest_NQR_line_MHz": 1.16}, "Tl": {"Vzz_1e21_V_per_m2": -5.5, "asymmetry": 0.64}, "Fe": {"Vzz_1e21_V_per_m2": 0.6, "asymmetry": 0.11}, "F1": {"Vzz_1e21_V_per_m2": 6.32, "asymmetry": 0.09}, "F2": {"Vzz_1e21_V_per_m2": 6.35, "asymmetry": 0.09}, "F3": {"Vzz_1e21_V_per_m2": 6.36, "asymmetry": 0.06}}}, "structure": {"cell": {"a": 6.127, "b": 6.475, "c": 10.716, "beta": 125.53}, "sites": [["K", "4e", 0.2621, 0.0523, 0.7446], ["Tl", "2a", 0, 0, 0], ["Fe", "2d", 0.5, 0, 0.5], ["F", "4e", 0.1843, 0.0632, 0.2953], ["F", "4e", 0.2829, 0.6639, 0.0417], ["F", "4e", 0.4259, 0.2445, 0.5773]], "relaxed_in": "r²SCAN+U (U = 2.5 eV on Fe)", "starting_structure": "a calculated one from the Alexandria database"}, "ground_state": {"method": "r²SCAN+U", "program": "dft", "energy_above_hull_meV_per_atom": 19, "magnetic_order": "antiferromagnetic"}, "notes_on_the_results": {"notes": ["Where the asymmetry is near 1, Vzz's sign and axis say little."]}, "run_times": {"this_property": ["r²SCAN+U single point with electric field gradients (40 atoms, 54 k-points, spin-polarised): 83 s on 16 vCPUs (Intel Xeon)."]}}